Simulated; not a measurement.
{"formula": "CaYAgTeSe2", "space_group": "Cmcm", "property": "orbital make-up of the electronic states", "method": {"name": "r²SCAN+rVV10, with Löwdin's projections of the states", "program": "our DFT code", "known_error": "In our tests on 61 crystals, our DFT code and VASP agreed within 0.05 eV on a centre and 1 point on a share nine times in ten, but another choice of orbitals often changes a share by 10 to 60% of itself, and typically moves a centre by 0.1 eV, or by 0.3 for an early metal's d and 0.7 for a metal's p."}, "notes": ["Our DFT code projects the states on free atoms' orbitals, made orthogonal by Löwdin's method, and our own script averages over energy, so counts and shares are approximate.", "A shell's centre is the mean energy of the middle 80% of its filled states, over all its element's atoms, and its marks are the means around their 10% and 90% points. Its count includes its share of the bonds, so a formally empty shell has one too.", "Energies are from the valence-band top, and states are counted down to −12 eV, or −17 for Y 4d, Te 5s, Te 5p and Se 4p. A shell may have gaps between its marks, so its centre is a mean and needn't be a level. Weight in a distant band can pull a mark far out, and the centre too.", "The shares of the highest filled and the lowest empty state are means over any states that are degenerate with them. Those within 0.3 eV can differ, since a flatter band nearby can outweigh that state.", "The rest of the states lies in shells that aren't named, such as most elements' outer s, or in no orbital, as between the atoms. Most metals' empty p shells aren't projected on, so their neighbours' counts and shares take in part of that weight.", "The empty d shell of Ca is projected on for the shares, and not for the counts.", "The d shells of Ca and Y are wide enough to take in part of the neighbours' states, so their weight in the filled states can be too high.", "These states are calculated without spin–orbit coupling, which would split Se 4p and Te 5p.", "The remaining notes are on the crystal's structure and ground state.", "r²SCAN+rVV10 puts Cu's and Ag's filled d levels too high, so such a compound's gap is typically 0.6 to 1.1 eV too narrow, and can close."], "values": {"filled_shells": {"Ag 4d": {"electrons_per_atom": 9.8, "centre_eV": -4.67, "lower_mark_eV": -5.2, "upper_mark_eV": -2.5}, "Y 4d": {"electrons_per_atom": 1.9, "centre_eV": null, "lower_mark_eV": null, "upper_mark_eV": -1.4}, "Te 5s": {"electrons_per_atom": 1.8, "centre_eV": -11.14, "lower_mark_eV": -11.3, "upper_mark_eV": -8.7}, "Te 5p": {"electrons_per_atom": 4.9, "centre_eV": -2.49, "lower_mark_eV": -4.9, "upper_mark_eV": -0.8}, "Se 4p": {"electrons_per_atom": 4.9, "centre_eV": -2.76, "lower_mark_eV": -4.7, "upper_mark_eV": -1.3}}, "shares_within_0.3_eV_of_the_valence_band_top_percent": {"Te 5p": 60, "Se 4p": 19, "Ag 4d": 11, "Ca 3d": 6, "Y 4d": 2, "the rest": 2}, "shares_within_0.3_eV_of_the_conduction_band_bottom_percent": {"Y 4d": 60, "Ca 3d": 24, "Se 4p": 6, "Ag 4d": 2, "Te 5p": 1, "the rest": 8}, "shares_of_the_highest_filled_state_percent": {"Te 5p": 70, "Ag 4d": 12, "Se 4p": 10, "Ca 3d": 7, "the rest": 1}, "shares_of_the_lowest_empty_state_percent": {"Y 4d": 60, "Ca 3d": 24, "Se 4p": 4, "Ag 4d": 3, "Te 5s": 1, "the rest": 8}}, "structure": {"cell": {"a": 4.095, "b": 13.902, "c": 11.134}, "sites": [["Ag", "4c", 0, 0.4795, 0.25], ["Ca", "4c", 0, 0.7851, 0.25], ["Y", "4a", 0, 0, 0], ["Te", "4c", 0, 0.1114, 0.25], ["Se", "8f", 0, 0.3634, 0.0665]], "relaxed_in": "r²SCAN+rVV10", "starting_structure": "a calculated one from the Open Quantum Materials Database"}, "ground_state": {"method": "r²SCAN+rVV10", "program": "our DFT code", "energy_above_hull_meV_per_atom": 98, "magnetic_order": "none"}, "notes_on_the_results": {"notes": ["Part of Y 4d lies far down, among the s bands, which pull its lower mark down to −10.3 eV, and can pull its centre too, which comes out at −3.33 eV, so neither is given as a value."]}, "run_times": {"this_property": ["Our DFT code, r²SCAN+rVV10 single point with density of states, 2 runs (12 atoms, 147 k-points, 980-point k-mesh for the density of states): 39 to 43 s each on 16 vCPUs (AMD EPYC).", "Of these, the runs added for the analysis of the shells (methods run: r²SCAN+rVV10) used 10 vCPU-minutes.", "Of these, the runs added for the analysis of the band edges (methods run: r²SCAN+rVV10) used 11 vCPU-minutes.", "A calculation may also rest on runs that weren't added for it."]}}